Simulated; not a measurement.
{"material": "amorphous AlN", "defect": "Zn in place of Al", "method": "These results are calculated by density functional theory, in the hybrid HSE06 unless a key names another functional. The film is modelled by 6 periodic cells, with no surface, which were chosen from 12 for a low energy and a wide gap. First the learned potential PET-MAD-S 1.6 quenched them from the melt at about 100 K/ps, with springs to keep hot anions from pairing. r²SCAN then aged each by keeping whichever of over 100 local disturbances lowered it, and r²SCAN+rVV10 relaxed it to zero stress. Plain r²SCAN then relaxed its atoms once more. Each site is a random Al atom of a cell. The film only relaxes about the defect, and isn't melted or annealed with it, so an impurity that was there during growth may be bonded otherwise. Our plane-wave PAW DFT code relaxed each charge at fixed volume and spin, first in r²SCAN (500 eV) from distorted starts and from the neighbouring charges' structures, and then in HSE06 (450 eV) from the best of those, at the k-point (¼, ¼, ¼), with Γ too for the band edges. Spin–orbit coupling and zero-point motion are left out. Charged cells have Kumagai and Oba's correction, and vertical levels that of Gake et al., both in our own code, with the film's dielectric constants from perturbation theory in r²SCAN, at Γ in one to three of its cells.", "known_error": "In our tests, mostly on vacancies, H and main-group guests in oxides and nitrides, a site's thermodynamic level in HSE06 moved by 0.05 eV in VASP at the same structures (root mean square), by 0.2 in a cell four times as large, and by 0.2 with 60% more starts, which moved a mean of six sites by 0.1. Most hardly moved, and a few by 1 eV or more. Those starts moved HSE06's vertical levels by 0.4 eV, and formation energies in both HSE06 and r²SCAN by 0.2, apart from two sites in Si₃N₄. Where we compared them, HSE06's gaps of such cells lay from about 1.5 eV under measured ones (SiO₂ and AlN) to about 1 over (Nb₂O₅), so whether a level near an edge is in a real film's gap isn't settled.", "check_against_measurements": "We found no measured level of an identified defect in an amorphous nitride. In HSE06, eleven vertical levels in amorphous oxides were 0.9 eV from measured absorption, photoemission and detrapping energies (root mean square), which misses our bar of 0.6, though an absorption also has the attraction that these leave out. The error in a change was 1.2 eV, against 2.1 for predicting none. HSE06's thermodynamic levels in two silicate glasses failed against redox potentials in melts: under 80% of pairs were in order, and changes were worse than predicting none. A melt compensates each charge and these cells don't, and the errors follow the defect's charge, by about 1 eV for each unit.", "definitions": "A level is the Fermi level at which two relaxed charges are equal in energy, whatever barrier lies between them. A vertical level keeps the atoms of its first charge, and has no attraction between electron and hole. Each method's edges are its own highest filled and lowest empty levels of the same cell with nothing added. They can be tail states, and they and the film's own traps can lie on the miscoordinated atoms that a fast quench leaves. U is the level at which a charge gains an electron less that at which it loses one. It is given only at sites where every carrier is on or beside the defect, and the spin on the Zn changes in both steps with no bond between anions made or broken, so its mean needn't be the difference of the mean levels. A carrier counts as spread if under about half of it lies in a sphere of 15 atoms' volume. So small a cell can't hold a shallow, hydrogen-like state. A state with no unpaired electron is spin-restricted. Each method has its own state of each charge, which is the lowest that it found, except that one with a spread carrier has to be 0.7 eV lower to count, and one with a carrier trapped elsewhere 0.5 eV. Charges that weren't tried can be lower, as the film itself can trap further carriers. A bond is any contact within 0.45 Å of the covalent radii's sum that no third atom bridges at over 80°. Formation energies have the Fermi level at the method's own valence edge, and exchange atoms with hcp Zn and fcc Al. They leave out what the glass itself gained, where undoing the defect shows a gain. If the Zn held all the change, its formal valence would be the charge plus 3. An atom's spin or share is that in its Voronoi cell.", "charges_tried": ["0", "−1"], "site": "5 of 6", "place_angstrom": [7.97, 5.59, 5.41], "bonds_of_the_Al_that_was_there_in_r2scan": "N at 1.84, N at 1.92, N at 1.92, N at 1.97 Å", "the_host_cells_atoms_by_number_of_bonds_in_r2scan": {"Al": {"3": 2, "4": 50, "5": 2}, "N": {"3": 3, "4": 48, "5": 3}}, "structure_before_relaxing_made_from_the_r2scan_host": {"lattice_angstrom": [[10.479, -0.015, 0.032], [-0.015, 10.631, 0.062], [0.032, 0.062, 10.522]], "positions_angstrom": {"Al1": [3.15, 1.69, 5.89], "Al2": [1.75, 6.84, 5.74], "Al3": [10.29, 4.78, 3.6], "Al4": [6.52, 10.63, 10.24], "Al5": [8.08, 7.09, 2.48], "Al6": [2.25, 2.77, 8.8], "Al7": [0.48, 4.71, 6.62], "Al8": [5.97, 8.87, 3.47], "Al9": [9.98, 8.97, 7.02], "Al10": [8.47, 1.55, 9.95], "Al11": [3.83, 9.45, 5.52], "Al12": [2.97, 8.74, 2.9], "Al13": [4.85, 1.46, 7.86], "Al14": [4.55, 6.6, 1.9], "Al15": [8.0, 0.51, 7.07], "Al16": [8.32, 9.63, 1.28], "Al17": [0.63, 9.84, 2.33], "Al18": [9.01, 6.24, 8.34], "Al19": [2.17, 10.35, 8.19], "Al20": [5.87, 0.84, 5.16], "Al21": [10.29, 8.22, 10.36], "Al22": [2.81, 4.69, 3.76], "Al23": [1.4, 5.69, 9.27], "Al24": [7.61, 2.98, 6.95], "Al25": [4.69, 9.55, 8.3], "Al26": [9.5, 5.53, 0.59], "Al27": [3.67, 4.59, 6.86], "Al28": [9.61, 3.19, 1.52], "Al29": [6.46, 1.45, 2.33], "Al30": [1.29, 6.65, 1.68], "Al31": [5.45, 3.51, 4.5], "Al32": [6.77, 8.62, 6.18], "Al33": [7.8, 8.93, 8.92], "Al34": [0.27, 1.67, 6.6], "Al35": [8.44, 10.18, 4.32], "Al36": [1.11, 10.14, 5.19], "Al37": [10.3, 7.6, 4.13], "Al38": [8.29, 2.49, 4.54], "Al39": [2.15, 4.25, 1.29], "Al40": [4.29, 5.2, 9.83], "Al41": [3.2, 1.28, 3.08], "Al42": [3.3, 7.14, 7.7], "Al43": [6.4, 7.1, 0.09], "Al44": [0.46, 1.57, 3.57], "Al45": [6.67, 4.56, 1.71], "Al46": [0.76, 0.87, 0.32], "Al47": [4.6, 3.0, 1.59], "Al48": [9.87, 3.48, 9.01], "Al49": [4.78, 6.69, 4.98], "Al50": [6.12, 6.61, 7.74], "Al51": [3.08, 8.1, 10.41], "Al52": [7.17, 4.3, 9.81], "Al53": [3.65, 0.27, 0.32], "N54": [0.52, 8.19, 5.66], "N55": [8.35, 9.56, 6.15], "N56": [5.46, 4.02, 0.19], "N57": [6.38, 1.46, 6.85], "N58": [1.44, 0.96, 2.08], "N59": [7.03, 8.83, 0.12], "N60": [2.55, 4.32, 9.96], "N61": [4.51, 6.86, 0.05], "N62": [4.45, 1.88, 4.63], "N63": [1.21, 5.18, 4.79], "N64": [0.7, 3.12, 7.72], "N65": [4.61, 1.12, 1.71], "N66": [10.1, 2.3, 10.51], "N67": [3.46, 7.63, 5.92], "N68": [1.12, 8.05, 2.85], "N69": [10.17, 9.85, 0.72], "N70": [7.52, 0.82, 0.94], "N71": [9.23, 7.23, 1.07], "N72": [8.23, 4.23, 0.87], "N73": [10.2, 10.42, 3.93], "N74": [2.76, 10.07, 4.18], "N75": [8.03, 3.07, 8.78], "N76": [2.99, 3.21, 2.56], "N77": [7.16, 3.85, 5.32], "N78": [7.3, 1.01, 3.95], "N79": [6.04, 3.28, 2.76], "N80": [4.96, 0.36, 9.4], "N81": [1.91, 5.82, 7.39], "N82": [6.17, 8.52, 7.93], "N83": [3.09, 8.7, 8.66], "N84": [1.46, 1.66, 5.15], "N85": [6.47, 6.35, 1.88], "N86": [8.98, 1.88, 6.21], "N87": [9.02, 6.21, 3.88], "N88": [6.53, 6.78, 5.82], "N89": [3.71, 0.08, 6.93], "N90": [3.1, 9.31, 1.16], "N91": [3.58, 2.82, 7.44], "N92": [2.9, 5.79, 2.19], "N93": [2.22, 0.99, 9.6], "N94": [9.24, 5.37, 6.74], "N95": [5.63, 9.62, 5.1], "N96": [1.43, 7.2, 10.4], "N97": [7.24, 6.08, 9.14], "N98": [9.44, 8.08, 8.59], "N99": [7.76, 8.91, 3.01], "N100": [4.2, 4.88, 5.02], "N101": [8.02, 0.14, 8.86], "N102": [0.66, 10.47, 7.12], "N103": [4.56, 7.74, 3.34], "N104": [0.38, 4.84, 1.72], "N105": [4.53, 5.74, 8.02], "N106": [10.12, 5.24, 9.42], "N107": [9.69, 2.97, 3.39], "Zn108": [7.97, 5.59, 5.41]}}, "gap_in_hse06_ev": 3.39, "gap_in_r2scan_ev": 2.66, "levels": [{"charges": "0/−1", "above_valence_edge_in_hse06_ev": 0.95, "below_conduction_edge_in_hse06_ev": 2.44, "above_valence_edge_in_r2scan_ev": 0.44, "notes_on_hse06": ["Here the spin changes on the atoms beside the Zn, and hardly on the Zn itself."]}], "vertical_levels": [{"from_charge": "0", "to_charge": "−1", "above_valence_edge_in_hse06_ev": 1.99, "below_conduction_edge_in_hse06_ev": 1.4}], "states_in_hse06": [{"charge": "0", "unpaired_electrons": 1, "carriers": "on or beside the defect", "lowest_of_the_charges_tried_at_fermi_levels": "below 0.95 eV", "formation_energy_in_r2scan_ev": 4.14, "bonds_of_the_added_Zn": "N at 2.01, N at 2.02, N at 2.05, N at 2.07 Å", "atoms_with_most_spin": [{"atom": "N94", "spin": 0.84, "from_the_added_atom_angstrom": 2.0, "bonds": "Al at 1.89, Al at 1.90, Zn at 2.05 Å"}], "other_minima": [{"uncorrected_energy_over_this_in_hse06_ev": 0.37, "unpaired_electrons": 1, "carriers": "some trapped elsewhere in the film"}], "unpaired_electrons_tried_in_either_method": [1], "starts": {"HSE06": 3, "r²SCAN": 8}, "largest_force_ev_per_angstrom": 0.022, "relaxed_positions_of_atoms_that_moved_over_0.15_angstrom": {"N94": [9.38, 5.45, 6.75]}}, {"charge": "−1", "unpaired_electrons": 0, "lowest_of_the_charges_tried_at_fermi_levels": "above 0.95 eV", "formation_energy_in_r2scan_ev": 4.59, "correction_included_in_hse06_ev": 0.15, "bonds_of_the_added_Zn": "N at 2.01, N at 2.04, N at 2.05, N at 2.10 Å", "unpaired_electrons_tried_in_either_method": [0], "starts": {"HSE06": 1, "r²SCAN": 7}, "largest_force_ev_per_angstrom": 0.019, "relaxed_positions_of_atoms_that_moved_over_0.15_angstrom": {"Al24": [8.1, 3.43, 6.92], "N57": [6.3, 1.29, 6.83], "N87": [9.13, 6.29, 3.78], "N94": [9.19, 5.07, 6.85]}}]}